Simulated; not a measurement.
{"formula": "KLaO2", "space_group": "R-3m", "property": "Bader charges", "method": {"name": "r²SCAN, with Bader's analysis of the density", "program": "our DFT code", "known_error": "In our tests on over 100 crystals, our DFT code's and VASP's mean charges of an element differed by 0.01 e in the median, and by about 0.3 e at most, in perchlorates, where our DFT code's match a calculation with all the electrons."}, "notes": ["A Bader charge is not an oxidation state: in a salt it's usually smaller, and in an alloy it also counts how the atoms share the space.", "Our own script averages the atoms' charges, and gives any maximum of the density on a bond between two like atoms of a non-metal or metalloid to those atoms.", "The remaining notes are on the crystal's structure and ground state.", "The gap in r²SCAN is typically 20 to 30% too narrow, by our tests."], "values": {"mean_charges_e": {"K": 0.81, "La": 2.04, "O": -1.42}, "mean_basin_volumes_Å3": {"K": 20.1, "La": 19.4, "O": 17.4}}, "structure": {"cell": {"a": 3.717, "c": 18.651}, "sites": [["K", "3a", 0, 0, 0], ["La", "3b", 0, 0, 0.5], ["O", "6c", 0, 0, 0.2311]], "relaxed_in": "r²SCAN", "starting_structure": "a measured one from the Crystallography Open Database"}, "ground_state": {"method": "r²SCAN", "program": "our DFT code", "energy_above_hull_meV_per_atom": 0, "magnetic_order": "none"}, "run_times": {"this_property": ["Our DFT code, r²SCAN single point with Bader charges (4 atoms, 500 k-points): 4 s on 4 vCPUs (AMD EPYC)."]}}